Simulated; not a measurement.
{"formula": "B2CS", "space_group": "I-42d", "property": "point defect", "of": {"defect": "S vacancy"}, "method": {"name": "DD-RSH-CAM supercell at one k-point, with the atoms held where r²SCAN left them after a search in PBEsol, and corrected for its size", "program": "VASP 6.6.1, with our DFT code for the band gap and the permittivities, and pydefect 0.10.1 for the correction", "known_error": "Seven anion vacancies' levels were 0.2 eV from measured ones on average."}, "notes": ["Charges from +2 to 0 were calculated, in a supercell of 96 atoms whose images lie 9.7 Å apart. There, at one mean-value k-point, away from Γ, VASP relaxed six defect structures with PBEsol, and then, with r²SCAN, the best at each charge that the defect held. A relaxation stops, often at its first step in the second functional, once it is predicted to gain under 4 meV more in the first or 8 meV in the second, and that gain is counted. One that runs out of steps may have up to 50 meV left. The size correction (after Kumagai and Oba) uses a static permittivity of 8.2 to 9.3 by axis.", "The remaining notes are on the crystal's structure and ground state.", "The gap in r²SCAN is typically 20 to 30% too narrow, by our tests."], "caution": "Some of these results are doubtful; see the notes after them.", "structure": {"cell": {"a": 4.149, "c": 8.201}, "sites": [["B", "8d", 0.1853, 0.25, 0.125], ["C", "4a", 0, 0, 0], ["S", "4b", 0, 0, 0.5]], "relaxed_in": "r²SCAN", "starting_structure": "a calculated one from the Alexandria database"}, "values": {"host_band_gap_eV": 2.31, "stable_charges": [2, 1, 0], "further_charges_may_be_stable": true, "transition_levels": [{"charges": "+2/+1", "above_valence_band_eV": 0.46, "below_conduction_band_eV": 1.85}, {"charges": "+1/0", "above_valence_band_eV": 0.96, "below_conduction_band_eV": 1.35}]}, "ground_state": {"method": "r²SCAN", "program": "our DFT code", "energy_above_hull_meV_per_atom": 75, "magnetic_order": "none"}, "notes_on_the_results": {"notes": ["VASP then ran DD-RSH-CAM on three of the defect's structures and on the perfect cell, with the atoms held. Those are the states that were stable in r²SCAN or might become so, and the hybrid hasn't tested any other charge. The valence-band top is the perfect cell's highest level, moved by r²SCAN's step from its k-point to the true top, and the gap of 2.3 eV is DD-RSH-CAM's by our DFT code. DD-RSH-CAM's share of exact exchange falls from 100% at short range to 14% at long range, which is the inverse of the crystal's electronic permittivity, and is half way between at 0.3 Å.", "As the Fermi level rises through the gap, the defect's charge goes from +2 to +1, then 0. (+2/+1) lies 0.46 eV above the valence-band top and 1.85 eV below the conduction-band bottom. (+1/0) lies 0.96 eV above the valence-band top and 1.35 eV below the conduction-band bottom. No negative state was found to be stable in the gap.", "Counting from the valence-band top, the study from r²SCAN's energies, in HSE06's gap of 2.2 eV, has (+2/+1) at 0.37 eV; (+1/0) at 0.88 eV. That puts (+2/+1) 1.85 eV and (+1/0) 1.34 eV below HSE06's conduction-band bottom.", "At a charge of +2, its 4 nearest B (at first 1.96 Å away) move about 0.25 Å outwards. At a charge of +1, with one unpaired electron and 58% of the atoms' spin on four B, its 4 nearest B (at first 1.96 Å away) move about 0.15 Å outwards. At a charge of 0, its 4 nearest B (at first 1.96 Å away) move about 0.1 Å outwards.", "No run was made at a negative charge, since the search stops where PBEsol shows no level of the defect's own for more electrons, so such a state isn't ruled out."]}, "run_times": {"this_property": ["Our DFT code, r²SCAN DFPT permittivity and Born charges with their ground state (8 atoms, 200 k-points, 11×11×11 k-mesh for the density and further k-points of its own for the field's response): 34 s on 4 vCPUs (AMD EPYC).", "Our DFT code, RPA@r²SCAN dielectric matrix at one q-point with its ground state (8 atoms, 9 k-points, 634 empty bands, 150 eV screening cutoff): 8 s on 4 vCPUs (Intel Xeon).", "Our DFT code, DD-RSH-CAM single point (8 atoms, 147 k-points): 59 s on 16 vCPUs (AMD EPYC).", "Our DFT code, DD-RSH-CAM's screened stand-in single point with band energies (8 atoms, 147 k-points, bands at 1 k-point): 3.0 min on 16 vCPUs (Intel Xeon).", "Our DFT code, r²SCAN single point (8 atoms, 128 k-points): 4 s on 4 vCPUs (Intel Xeon).", "Our DFT code, HSE06 single point with band energies (8 atoms, 147 k-points, bands at 1 k-point): 2.6 min on 16 vCPUs (Intel Xeon).", "Our DFT code, r²SCAN single point with band energies (8 atoms, 245 k-points, bands at 4 k-points): 5 s on 4 vCPUs (Intel Xeon).", "Our DFT code, r²SCAN DFPT Γ-point phonons, permittivity and Born charges with their ground state (8 atoms, 200 k-points, 11×11×11 k-mesh for the density and further k-points of its own for the field's response): 18 s on 16 vCPUs (AMD EPYC).", "pydefect, finite-size charge corrections, 7 runs: 2 to 5 s each on 4 vCPUs (AMD EPYC), summing to 19 s.", "Its runs, timed or not, include those on the perfect crystal, and the semilocal search for the defect's structures."]}}